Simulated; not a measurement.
{"formula": "K3Co2F7", "space_group": "C2", "property": "electronic permittivity and Born charges", "method": {"name": "HSE06 perturbation theory, with the ions held, on the structure from r²SCAN+U (U = 2.3 eV on Co), in its magnetic order and averaged over that order's domains", "program": "dft", "known_error": "In our tests of HSE06 on 15 magnetic insulators, beside four in which it gave no value or didn't finish, the electronic permittivity was typically 6% from the measured one, and no crystal's mean error was much over 10%, except in two compounds of Eu, whose values were 20 and 51% too high."}, "notes": ["The indices and the reflectance, at normal incidence, hold well below the gap and above the vibrations, and the polarisability is by Clausius and Mossotti's relation. A single permittivity is a mean over directions, and the single index and the reflectance follow from the mean electronic permittivity. The principal indices are listed lowest first, and the birefringence is their spread.", "Tensors have x along a and y in the plane of a and b, and a Born tensor is that of the atom at its site's listed position, with a row for each direction of the field. An element's sites are numbered in the structure's order.", "The structure's stability wasn't tested in HSE06.", "The remaining notes are on the crystal's structure and ground state.", "In our tests on five chlorides and bromides, the gap in r²SCAN with a U was up to 1.5 eV too narrow. We have tested no fluoride, whose gap may be several eV too narrow.", "r²SCAN+U can choose the wrong magnetic order, or give one to a crystal that really has none.", "With a U, an order of the d orbitals can distort a crystal far more than it really does."], "structure": {"cell": {"a": 21.519, "b": 4.065, "c": 4.065, "beta": 100.87}, "sites": [["K", "2a", 0, 0, 0], ["K", "4c", 0.1844, 0.0068, 0.1819], ["Co", "4c", 0.0967, 0.5039, 0.5972], ["F", "2b", 0, 0.5075, 0.5], ["F", "4c", 0.0951, 0.0037, 0.5958], ["F", "4c", 0.0951, 0.5034, 0.096], ["F", "4c", 0.1923, 0.5004, 0.6957]], "relaxed_in": "r²SCAN+U (U = 2.3 eV on Co)", "starting_structure": "a calculated one from the Materials Project"}, "values": {"electronic_permittivity": 2.14, "refractive_index": 1.46, "principal_refractive_indices": [1.459, 1.466, 1.467], "birefringence": 0.008, "reflectance_below_the_gap": 0.035, "electronic_polarisability_Å3_per_formula_unit": 11.5, "electronic_permittivity_tensor": [[2.13, 0, 0], [0, 2.15, 0], [0, 0, 2.15]], "born_charges_e": [{"site": "K1", "mean": 1.18, "tensor": [[1.13, 0, -0.01], [0, 1.2, 0], [-0.01, 0, 1.2]]}, {"site": "K2", "mean": 1.19, "tensor": [[1.25, -0.01, 0.02], [0, 1.15, 0], [0.02, 0, 1.16]]}, {"site": "Co", "mean": 2.18, "tensor": [[2.12, 0.03, -0.04], [0.03, 2.22, -0.04], [-0.05, -0.04, 2.21]]}, {"site": "F1", "mean": -1.12, "tensor": [[-1.63, 0, -0.16], [0, -0.85, 0], [-0.15, 0, -0.88]]}, {"site": "F2", "mean": -1.14, "tensor": [[-0.81, -0.01, 0.03], [0, -1.75, 0], [0.04, 0.01, -0.84]]}, {"site": "F3", "mean": -1.14, "tensor": [[-0.83, -0.02, 0.18], [-0.03, -0.86, 0], [0.17, -0.01, -1.72]]}, {"site": "F4", "mean": -1.13, "tensor": [[-1.48, 0, -0.11], [-0.01, -0.94, 0.02], [-0.1, 0.02, -0.97]]}]}, "ground_state": {"method": "r²SCAN+U", "program": "dft", "energy_above_hull_meV_per_atom": 0, "magnetic_order": "antiferromagnetic"}, "notes_on_the_results": {"notes": ["The remaining notes are on the crystal's structure and ground state.", "The crystal's structure is within 0.1 Å of space group I4/mmm.", "The crystal's relaxation began in space group I4/mmm with 12 atoms in the primitive cell, and didn't keep that symmetry."]}, "run_times": {"this_property": ["HSE06 single point (24 atoms, 9 k-points, spin-polarised): 6.2 min on 16 vCPUs (AMD EPYC).", "HSE06 DFPT permittivity and Born charges with their ground state (24 atoms, 9 k-points, further k-points of its own for the field's response, spin-polarised): 3.0 min on 32 vCPUs (AMD EPYC).", "Together these used 3.2 vCPU-hours."]}}